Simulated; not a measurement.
{"formula": "Y2O2S", "space_group": "Immm", "property": "spin–orbit splittings at the band edges", "method": {"name": "r²SCAN with spin–orbit coupling", "program": "dft", "known_error": "In our tests on 11 semiconductors with no atom heavier than tellurium, r²SCAN's split-off energies were typically 5% under the measured ones (in Carrier and Wei, arXiv:cond-mat/0403409), while its gaps are usually too narrow, and its spin splittings have had only one test against measurement (Sakano et al., arXiv:1205.3005)."}, "notes": ["The bands, and so the gap, were made self-consistent with spin–orbit coupling, with no atom moved.", "The crystal has an inversion, which with time reversal keeps every level twofold, so no band's spins are split.", "Coordinates of k are in the reciprocal axes of the conventional cell.", "The remaining notes are on the crystal's structure and ground state.", "The gap in r²SCAN is typically 20 to 30% too narrow, by our tests."], "structure": {"cell": {"a": 3.758, "b": 4.185, "c": 12.306}, "sites": [["Y", "4i", 0, 0, 0.165], ["O", "4j", 0.5, 0, 0.2703], ["S", "2b", 0, 0.5, 0.5]], "relaxed_in": "r²SCAN", "starting_structure": "a calculated one from the Alexandria database"}, "values": {"r²SCAN_gap_without_the_coupling_eV": 3.52, "r²SCAN_gap_with_the_coupling_eV": 3.52, "valence_top_at": "near k = (0.44, 0, 0.06)", "conduction_bottom_at": "zone-boundary point k = (0, 0, 1)", "valence_spin_splitting_meV": 0, "valence_spin_splitting_coefficient_α_eV_Å": 0, "conduction_spin_splitting_meV": 0, "conduction_spin_splitting_coefficient_α_eV_Å": 0}, "measured": ["Measured on Y2O2S (P-3m1): band gap 4.7 eV."], "ground_state": {"method": "r²SCAN", "program": "dft", "energy_above_hull_meV_per_atom": 79, "magnetic_order": "none"}, "notes_on_the_results": {"notes": ["Without the coupling, neither edge is a threefold level that lies clear of the other bands, so no split-off energy is given.", "The remaining notes are on the crystal's structure and ground state.", "The crystal lies 79 meV per atom above another structure of this formula, one from the Materials Project in space group P-3m1."]}, "run_times": {"this_property": ["r²SCAN+SOC single point with band energies (5 atoms, 120 k-points, with a search for the band edges over many further k-points): 7 s on 16 vCPUs (AMD EPYC)."]}}